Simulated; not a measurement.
{"material": "TaIr on diamond(111)", "family": "contacts to diamond", "design": {"semiconductor": "diamond", "face": "(111)", "contact": "TaIr", "termination": null}, "name": "TaIr on diamond(111)", "semiconductor": "diamond", "semiconductor_face": "(111)", "contact": "TaIr", "contact_structure": "relaxed from COD 1523600", "contact_space_group": "Pmma", "spin": "none, so any magnetic order is left out", "terminating_element": null, "segregated_element": null, "method": "Periodic cells of alternating semiconductor and contact, each with two interfaces and its own orientation of the contact, which takes the strain. The learned potential PET-MAD chose each cell's endings and arrangement. Our DFT code then relaxed all but the semiconductor's middle in r²SCAN (PAW, 480 eV). A barrier joins r²SCAN's Fermi level to the bulk's HSE06 band edges through the electrostatic potential in that middle, with spin–orbit coupling in the valence edge. It and the interface energy are means of the cell's two interfaces. The interface energy is against the bulk semiconductor and the strained contact, whose strain energy is the learned potential's, at the chemical potentials given, which are in the middle of any range that is left free, and against the pure element for any added atoms. That with no reservoir has each cell at the potentials that favour it least, of those that the two crystals allow. A relaxation has settled once its forces are under 0.12 eV/Å and the next step promises under 0.03 eV, or once they are under 0.35 eV/Å and two steps have gained under 0.03 eV.", "check_against_measurements": {"summary": "This method failed its comparison with measurements on such contacts. Against published hole barriers of 38 contacts on bare or terminated diamond, it was 0.62 eV off (root mean square), and 0.31 eV too high on average. The difference between two contacts or terminations was 0.66 eV off, which ties with the 0.67 eV of predicting none. Compounds and interface energies are unchecked. That comparison came before terminated faces were made to keep their order, and a rerun of most of those cases was no better. The calculated gap is 5.30 eV, against a measured 5.47 (as quoted by Baumann and Nemanich, Journal of Applied Physics 83, 2072, 1998). So these values are this method's, and aren't known to be a real contact's.", "properties": {}}, "notes": ["with one cell, the barrier is that of the arrangement found, and another search could give a different one", "every interface is clean and at 0 K; the search lets the outer 3 to 4 Å of each crystal mix, which for a reactive metal can take up most or all of the contact, as that may be only 11 Å thick", "the search is short and can miss the lowest arrangement, and the barriers have no image lowering or band bending", "the k-mesh is shifted to leave out the zone's centre, so states at a band's very edge aren't sampled; a negative barrier means that the Fermi level lies in the band, and its size is rough", "VASP supplied the band edges' small steps from the k-mesh to the true extrema, and the spin–orbit shift"], "caution": "Some of these results are doubtful; see the notes after them.", "electron_barrier_eV": 4.18, "hole_barrier_eV": 1.12, "hse06_band_gap_eV": 5.3, "interface_energy_J_per_m2": 3.65, "interface_energy_with_no_reservoir_J_per_m2": 3.65, "values_are": "means over the cells", "cells_without_a_result": 0, "barrier_standard_error_eV": 0.14, "barrier_standard_error_is": "from the 0.14 eV by which such a contact's cells usually scatter", "chemical_potentials_against_the_elements_eV": {"C": 0.0, "Ta": -0.64, "Ir": -0.64}, "cells": [{"contact_face": "(100)", "contact_strains_percent": [4.3, 1.6], "area_angstrom2": 43.9, "formula": "C176Ir18Ta18", "electron_barrier_eV": 4.18, "hole_barrier_eV": 1.12, "interface_energy_J_per_m2": 3.65, "k_mesh": [6, 4, 1], "largest_force_eV_per_angstrom": 0.427, "relaxation_settled": false, "thickest_mixed_layer_angstrom": 0.0, "contact_atoms": 36, "contact_atoms_over_3.6_angstrom_from_the_semiconductors": 24, "structure_from_the_learned_potential": {"lattice_angstrom": [[5.035, 0.0, 0.0], [0.0, 8.722, 0.0], [2.438, -2.987, 36.318]], "species": ["Ir", "Ta", "Ta", "Ir", "Ta", "Ir", "Ir", "Ir", "Ir", "Ta", "Ta", "Ta", "C", "C", "C", "C", "C", "C", "C", "C", "C", "C", "C", "C", "C", "C", "C", "C", "C", "C", "C", "C", "C", "C", "C", "C", "C", "C", "C", "C", "C", "C", "C", "C", "C", "C", "C", "C", "C", "C", "C", "C", "C", "C", "C", "C", "C", "C", "C", "C", "C", "C", "C", "C", "C", "C", "C", "C", "C", "C", "C", "C", "C", "C", "C", "C", "C", "C", "C", "C", "C", "C", "C", "C", "C", "C", "C", "C", "C", "C", "C", "C", "C", "C", "C", "C", "C", "C", "C", "C", "C", "C", "C", "C", "C", "C", "C", "C", "C", "C", "C", "C", "C", "C", "C", "C", "C", "C", "C", "C", "C", "C", "C", "C", "C", "C", "C", "C", "C", "C", "C", "C", "C", "C", "C", "C", "C", "C", "C", "C", "C", "C", "C", "C", "C", "C", "C", "C", "C", "C", "C", "C", "C", "C", "C", "C", "C", "C", "C", "C", "C", "C", "C", "C", "C", "C", "C", "C", "C", "C", "C", "C", "C", "C", "C", "C", "C", "C", "C", "C", "C", "C", "C", "C", "C", "C", "C", "C", "Ta", "Ta", "Ta", "Ir", "Ir", "Ir", "Ir", "Ta", "Ir", "Ta", "Ir", "Ta", "Ta", "Ta", "Ta", "Ir", "Ir", "Ir", "Ir", "Ir", "Ir", "Ta", "Ta", "Ta"], "cartesian_positions_angstrom": [[2.262, 6.559, -14.835], [4.839, 5.122, -14.861], [4.829, 7.988, -14.83], [2.38, 3.655, -14.747], [4.924, 2.191, -14.724], [2.393, 0.753, -14.717], [3.999, 6.542, -12.72], [4.352, 3.76, -12.679], [4.378, 0.623, -12.631], [2.099, 2.239, -12.455], [1.696, 7.972, -12.453], [1.63, 5.141, -12.436], [5.024, 4.336, -10.568], [3.818, 6.545, -10.56], [0.01, 0.025, -10.536], [1.29, 6.552, -10.539], [2.513, 4.354, -10.519], [3.747, 2.174, -10.516], [2.507, 0.0, -10.494], [1.248, 2.174, -10.47], [1.259, 5.088, -10.07], [3.781, 5.09, -10.068], [5.023, 2.896, -10.05], [0.017, 7.271, -10.067], [3.767, 0.728, -10.042], [2.543, 7.258, -10.032], [2.51, 2.908, -10.025], [1.256, 0.732, -9.997], [3.774, 5.088, -8.491], [5.028, 2.909, -8.474], [1.259, 5.092, -8.479], [3.779, 0.724, -8.464], [0.01, 7.27, -8.486], [2.527, 7.275, -8.462], [1.255, 0.726, -8.448], [2.515, 2.908, -8.459], [2.519, 5.817, -7.974], [5.035, 5.813, -7.983], [1.255, 3.64, -7.975], [2.518, 1.454, -7.955], [1.258, 7.996, -7.958], [3.79, 7.992, -7.965], [3.775, 3.636, -7.964], [5.031, 1.457, -7.958], [2.519, 5.816, -6.422], [2.517, 1.457, -6.412], [3.775, 3.642, -6.419], [1.258, 3.639, -6.422], [5.032, 1.459, -6.413], [1.26, 7.997, -6.412], [0.002, 5.817, -6.425], [3.781, 7.994, -6.419], [3.778, 6.542, -5.91], [2.519, 4.365, -5.908], [-0.001, 0.003, -5.903], [1.257, 2.183, -5.901], [3.774, 2.188, -5.907], [2.52, 0.001, -5.909], [1.262, 6.545, -5.906], [-0.002, 4.362, -5.908], [2.514, 4.366, -4.368], [3.774, 2.185, -4.368], [3.773, 6.542, -4.372], [1.255, 2.187, -4.366], [-0.002, 8.723, -4.363], [1.262, 6.533, -4.363], [2.518, 0.007, -4.368], [-0.002, 4.361, -4.366], [3.774, 5.092, -3.858], [1.256, 5.084, -3.85], [0.0, 7.266, -3.86], [3.776, 0.73, -3.853], [2.519, 7.272, -3.859], [1.255, 0.733, -3.86], [-0.001, 2.908, -3.853], [2.513, 2.91, -3.86], [3.777, 5.088, -2.313], [1.259, 5.088, -2.313], [0.0, 7.268, -2.313], [3.777, 0.727, -2.313], [2.518, 7.268, -2.313], [1.259, 0.727, -2.313], [0.0, 2.907, -2.313], [2.518, 2.907, -2.313], [0.0, 5.814, -1.799], [2.518, 5.814, -1.799], [1.259, 7.995, -1.799], [0.0, 1.454, -1.799], [3.777, 7.995, -1.799], [2.518, 1.454, -1.799], [1.259, 3.634, -1.799], [3.777, 3.634, -1.799], [0.0, 5.814, -0.257], [2.518, 5.814, -0.257], [1.259, 7.995, -0.257], [0.0, 1.454, -0.257], [3.777, 7.995, -0.257], [2.518, 1.454, -0.257], [1.259, 3.634, -0.257], [3.777, 3.634, -0.257], [1.259, 6.541, 0.257], [3.777, 6.541, 0.257], [2.518, 8.722, 0.257], [1.259, 2.18, 0.257], [0.0, 0.0, 0.257], [3.777, 2.18, 0.257], [2.518, 4.361, 0.257], [0.0, 4.361, 0.257], [1.259, 6.541, 1.799], [3.777, 6.541, 1.799], [2.518, 8.722, 1.799], [1.259, 2.18, 1.799], [0.0, 0.0, 1.799], [3.777, 2.18, 1.799], [2.518, 4.361, 1.799], [0.0, 4.361, 1.799], [2.518, 7.268, 2.313], [0.0, 7.268, 2.313], [3.777, 0.727, 2.313], [2.518, 2.907, 2.313], [1.259, 0.727, 2.313], [0.0, 2.907, 2.313], [3.777, 5.088, 2.313], [1.259, 5.088, 2.313], [2.52, 7.27, 3.855], [0.0, 7.27, 3.856], [3.778, 0.727, 3.856], [2.521, 2.909, 3.858], [1.263, 0.726, 3.855], [0.003, 2.909, 3.856], [3.779, 5.087, 3.859], [1.261, 5.092, 3.854], [3.779, 7.995, 4.366], [0.004, 5.817, 4.368], [2.52, 1.455, 4.372], [1.262, 3.639, 4.37], [3.78, 3.634, 4.37], [2.52, 5.815, 4.369], [0.003, 1.454, 4.37], [1.26, 7.994, 4.369], [3.78, 7.996, 5.902], [2.517, 1.459, 5.911], [0.006, 5.817, 5.91], [5.038, 1.456, 5.908], [1.26, 3.633, 5.913], [2.516, 5.815, 5.909], [1.264, 7.997, 5.909], [3.779, 3.64, 5.911], [2.525, 0.001, 6.416], [1.257, 2.182, 6.423], [3.778, 6.54, 6.418], [5.039, 8.721, 6.419], [1.264, 6.544, 6.424], [2.518, 4.362, 6.43], [5.038, 4.365, 6.428], [3.777, 2.186, 6.422], [2.529, 0.004, 7.959], [1.255, 2.186, 7.966], [5.037, 8.72, 7.964], [3.778, 6.541, 7.967], [1.266, 6.543, 7.973], [3.771, 2.186, 7.972], [5.032, 4.369, 7.98], [2.52, 4.361, 7.987], [1.266, 0.731, 8.46], [0.001, 7.266, 8.467], [3.78, 0.734, 8.472], [5.026, 2.913, 8.473], [2.529, 7.273, 8.481], [1.262, 5.089, 8.487], [2.51, 2.903, 8.491], [3.775, 5.094, 8.498], [1.261, 0.717, 10.009], [5.008, 2.92, 10.035], [0.013, 7.263, 10.035], [3.792, 0.728, 10.049], [2.534, 7.284, 10.056], [2.503, 2.904, 10.072], [3.772, 5.088, 10.073], [1.27, 5.094, 10.082], [1.274, 7.997, 10.474], [0.015, 1.46, 10.491], [3.811, 8.002, 10.518], [5.041, 5.814, 10.528], [1.223, 3.624, 10.538], [2.508, 1.427, 10.538], [3.74, 3.632, 10.561], [2.536, 5.847, 10.571], [0.835, 2.158, 12.454], [0.879, 4.996, 12.449], [0.422, 7.883, 12.456], [3.186, 0.793, 12.63], [3.184, 6.388, 12.698], [3.559, 3.606, 12.724], [0.121, 0.66, 14.717], [2.626, 7.949, 14.736], [0.135, 6.482, 14.76], [2.727, 2.146, 14.834], [0.25, 3.576, 14.841], [2.717, 5.01, 14.867], [0.811, 7.939, 17.019], [0.839, 2.096, 17.037], [0.821, 5.054, 17.055], [3.345, 6.505, 17.036], [3.353, 0.652, 17.025], [3.38, 3.575, 17.076], [1.61, 6.499, 19.306], [1.615, 0.646, 19.296], [1.58, 3.575, 19.252], [4.144, 7.936, 19.306], [4.137, 2.099, 19.265], [4.12, 5.056, 19.284]]}, "structure_relaxed_in_r2scan": {"lattice_angstrom": [[5.035, 0.0, 0.0], [0.0, 8.722, 0.0], [3.094, -3.044, 36.253]], "species": ["Ir", "Ta", "Ta", "Ir", "Ta", "Ir", "Ir", "Ir", "Ir", "Ta", "Ta", "Ta", "C", "C", "C", "C", "C", "C", "C", "C", "C", "C", "C", "C", "C", "C", "C", "C", "C", "C", "C", "C", "C", "C", "C", "C", "C", "C", "C", "C", "C", "C", "C", "C", "C", "C", "C", "C", "C", "C", "C", "C", "C", "C", "C", "C", "C", "C", "C", "C", "C", "C", "C", "C", "C", "C", "C", "C", "C", "C", "C", "C", "C", "C", "C", "C", "C", "C", "C", "C", "C", "C", "C", "C", "C", "C", "C", "C", "C", "C", "C", "C", "C", "C", "C", "C", "C", "C", "C", "C", "C", "C", "C", "C", "C", "C", "C", "C", "C", "C", "C", "C", "C", "C", "C", "C", "C", "C", "C", "C", "C", "C", "C", "C", "C", "C", "C", "C", "C", "C", "C", "C", "C", "C", "C", "C", "C", "C", "C", "C", "C", "C", "C", "C", "C", "C", "C", "C", "C", "C", "C", "C", "C", "C", "C", "C", "C", "C", "C", "C", "C", "C", "C", "C", "C", "C", "C", "C", "C", "C", "C", "C", "C", "C", "C", "C", "C", "C", "C", "C", "C", "C", "C", "C", "C", "C", "C", "C", "Ta", "Ta", "Ta", "Ir", "Ir", "Ir", "Ir", "Ta", "Ir", "Ta", "Ir", "Ta", "Ta", "Ta", "Ta", "Ir", "Ir", "Ir", "Ir", "Ir", "Ir", "Ta", "Ta", "Ta"], "cartesian_positions_angstrom": [[1.88, 6.558, -14.773], [4.377, 5.091, -14.867], [4.373, 8.044, -14.806], [1.929, 3.68, -14.771], [4.319, 2.199, -14.69], [1.923, 0.703, -14.764], [3.782, 6.532, -12.715], [3.796, 3.803, -12.44], [3.822, 0.572, -12.404], [1.331, 2.192, -12.755], [1.306, 7.928, -12.462], [1.28, 5.14, -12.493], [4.988, 4.33, -10.564], [3.788, 6.538, -10.541], [-0.018, 0.019, -10.536], [1.264, 6.566, -10.553], [2.547, 4.342, -10.552], [3.78, 2.179, -10.498], [2.527, 0.012, -10.532], [1.265, 2.191, -10.528], [1.259, 5.089, -10.106], [3.776, 5.097, -10.032], [5.041, 2.897, -10.031], [-0.011, 7.268, -10.051], [3.774, 0.738, -9.997], [2.537, 7.269, -10.051], [2.517, 2.903, -10.028], [1.258, 0.747, -10.055], [3.777, 5.086, -8.48], [5.039, 2.897, -8.473], [1.262, 5.081, -8.498], [3.774, 0.727, -8.453], [0.006, 7.266, -8.481], [2.522, 7.272, -8.481], [1.262, 0.725, -8.476], [2.524, 2.911, -8.471], [2.522, 5.817, -7.981], [5.038, 5.809, -7.982], [1.259, 3.632, -7.974], [2.517, 1.459, -7.959], [1.261, 7.996, -7.974], [3.783, 7.99, -7.968], [3.785, 3.631, -7.964], [5.038, 1.447, -7.957], [2.518, 5.812, -6.427], [2.519, 1.451, -6.417], [3.781, 3.634, -6.423], [1.264, 3.638, -6.423], [5.04, 1.446, -6.416], [1.263, 7.991, -6.427], [0.008, 5.811, -6.428], [3.78, 7.99, -6.425], [3.781, 6.538, -5.916], [2.523, 4.361, -5.909], [0.004, -0.009, -5.908], [1.261, 2.181, -5.912], [3.781, 2.179, -5.91], [2.52, -0.005, -5.911], [1.263, 6.54, -5.911], [0.003, 4.36, -5.911], [2.52, 4.364, -4.366], [3.776, 2.181, -4.369], [3.776, 6.54, -4.37], [1.262, 2.177, -4.37], [0.0, 8.718, -4.367], [1.263, 6.537, -4.367], [2.521, 0.003, -4.37], [0.002, 4.354, -4.367], [3.781, 5.088, -3.855], [1.258, 5.084, -3.854], [0.002, 7.264, -3.856], [3.78, 0.728, -3.854], [2.519, 7.272, -3.856], [1.259, 0.723, -3.854], [0.003, 2.9, -3.854], [2.517, 2.908, -3.855], [3.777, 5.088, -2.313], [1.259, 5.088, -2.313], [0.0, 7.268, -2.313], [3.777, 0.727, -2.313], [2.518, 7.268, -2.313], [1.259, 0.727, -2.313], [0.0, 2.907, -2.313], [2.518, 2.907, -2.313], [0.0, 5.814, -1.799], [2.518, 5.814, -1.799], [1.259, 7.995, -1.799], [0.0, 1.454, -1.799], [3.777, 7.995, -1.799], [2.518, 1.454, -1.799], [1.259, 3.634, -1.799], [3.777, 3.634, -1.799], [0.0, 5.814, -0.257], [2.518, 5.814, -0.257], [1.259, 7.995, -0.257], [0.0, 1.454, -0.257], [3.777, 7.995, -0.257], [2.518, 1.454, -0.257], [1.259, 3.634, -0.257], [3.777, 3.634, -0.257], [1.259, 6.541, 0.257], [3.777, 6.541, 0.257], [2.518, 8.722, 0.257], [1.259, 2.18, 0.257], [0.0, 0.0, 0.257], [3.777, 2.18, 0.257], [2.518, 4.361, 0.257], [0.0, 4.361, 0.257], [1.259, 6.541, 1.799], [3.777, 6.541, 1.799], [2.518, 8.722, 1.799], [1.259, 2.18, 1.799], [0.0, 0.0, 1.799], [3.777, 2.18, 1.799], [2.518, 4.361, 1.799], [0.0, 4.361, 1.799], [2.518, 7.268, 2.313], [0.0, 7.268, 2.313], [3.777, 0.727, 2.313], [2.518, 2.907, 2.313], [1.259, 0.727, 2.313], [0.0, 2.907, 2.313], [3.777, 5.088, 2.313], [1.259, 5.088, 2.313], [2.517, 7.267, 3.854], [0.001, 7.27, 3.854], [3.776, 0.723, 3.854], [2.517, 2.906, 3.855], [1.257, 0.727, 3.854], [-0.001, 2.908, 3.856], [3.775, 5.089, 3.856], [1.258, 5.09, 3.855], [3.776, 7.992, 4.37], [-0.001, 5.816, 4.367], [2.517, 1.452, 4.365], [1.258, 3.636, 4.367], [3.775, 3.636, 4.368], [2.517, 5.815, 4.372], [-0.003, 1.454, 4.367], [1.26, 7.994, 4.369], [3.775, 7.997, 5.912], [2.514, 1.456, 5.905], [-0.001, 5.813, 5.912], [5.032, 1.457, 5.907], [1.256, 3.634, 5.911], [2.519, 5.812, 5.917], [1.258, 7.99, 5.911], [3.777, 3.637, 5.913], [2.512, 0.001, 6.42], [1.255, 2.181, 6.422], [3.778, 6.543, 6.423], [5.037, 8.722, 6.417], [1.258, 6.536, 6.428], [2.515, 4.359, 6.428], [5.037, 4.363, 6.43], [3.771, 2.184, 6.419], [2.518, 0.0, 7.96], [1.251, 2.179, 7.966], [5.033, 8.719, 7.959], [3.777, 6.544, 7.971], [1.262, 6.539, 7.983], [3.767, 2.186, 7.959], [5.032, 4.362, 7.984], [2.523, 4.362, 7.981], [1.256, 0.727, 8.468], [-0.001, 7.267, 8.476], [3.777, 0.73, 8.45], [5.024, 2.905, 8.472], [2.524, 7.272, 8.481], [1.265, 5.084, 8.492], [2.505, 2.905, 8.478], [3.778, 5.094, 8.493], [1.26, 0.714, 10.034], [5.003, 2.909, 10.034], [0.007, 7.27, 10.055], [3.777, 0.722, 9.99], [2.519, 7.277, 10.05], [2.508, 2.901, 10.049], [3.775, 5.08, 10.066], [1.263, 5.087, 10.087], [1.275, 7.997, 10.52], [-0.011, 1.45, 10.51], [3.779, 8.013, 10.514], [5.037, 5.819, 10.56], [1.233, 3.6, 10.545], [2.525, 1.433, 10.522], [3.747, 3.628, 10.546], [2.541, 5.838, 10.567], [0.995, 2.109, 12.474], [1.016, 4.909, 12.489], [0.628, 7.784, 12.591], [3.517, 0.862, 12.422], [3.338, 6.317, 12.596], [3.63, 3.578, 12.716], [0.308, 0.6, 14.716], [2.847, 7.915, 14.675], [0.262, 6.395, 14.781], [2.93, 2.039, 14.804], [0.4, 3.501, 14.786], [2.899, 4.96, 14.88], [0.958, 7.864, 17.004], [0.976, 2.039, 16.982], [0.953, 4.972, 17.007], [3.502, 6.457, 17.031], [3.519, 0.577, 17.007], [3.528, 3.508, 17.028], [1.785, 6.433, 19.234], [1.796, 0.585, 19.213], [1.774, 3.509, 19.207], [4.285, 7.874, 19.327], [4.341, 2.061, 19.231], [4.318, 4.962, 19.247]]}}], "notes_on_the_results": {"notes": ["the relaxation of cell 1 stopped before it had settled, so those values aren't a fully relaxed interface's"]}, "run_times": ["structure search with the learned potential PET-MAD (212 atoms): 1,303 s on 16 vCPUs (AMD EPYC).", "r²SCAN relaxation in our DFT code (212 atoms): 1,748 s on 16 vCPUs (Intel Xeon).", "r²SCAN single point in our DFT code (212 atoms): 772 s on 16 vCPUs (AMD EPYC)."]}